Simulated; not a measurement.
{"material": "amorphous Si₅₅Al₄₅ oxynitride with 40% N", "family": "silicate glasses and oxynitrides", "design": {"base": "Si", "second": "Al", "second_percent": 45, "third": null, "third_percent": 0, "fourth": null, "fourth_percent": 0, "nitrogen": 40}, "nominal_atomic_percent": {"Al": 18.15, "N": 23.87, "O": 35.8, "Si": 22.18}, "method": "One cell of this glass, which learned potentials quenched from the melt and DFT then relaxed. One cell's values scatter about the glass's. Springs kept the hot anions from pairing. So fast a quench leaves more disorder than a real glass has, and the composition may really crystallise or unmix. VASP then calculated the cells in r²SCAN+rVV10 at one k-point, without spin. A cell counts as relaxed if no force is over 0.15 eV/Å. A learned potential proposes how the ions follow a strain or a field, and directions in which it slides are pinned. That can leave one cell's modulus a fifth too high. The moduli are Voigt's averages, an upper bound. Neighbours are counted within 1.32 times the cation's usual distance to its three nearest anions, and their means are over the cations. The mean bond length averages each kind of bond's median. The formation energy is from the elements' crystals and molecules, whose runs had their own cutoff and k-meshes, with no correction. The electrons' responses are plain r²SCAN's. The spectrum is of independent electrons on a finer mesh, with the empty bands raised by HSE06's shift. Tauc's line is fitted where α is 30,000 to 200,000 per cm, and no gap is given where it ends well below the cells' lowest transitions. The index is at 633 nm, from ε∞ in a finite field, with that spectrum's dispersion.", "check_against_measurements": {"summary": "Against measurements on dense films and bulk glasses of oxides and oxynitrides, this method's mean error, and its root-mean-square error in a change, were: density 1% low and 5% (45 cases); Young's modulus 18% low and 21% (29 cases); index 1% high and 3% (34 cases); dielectric constant κ 3% low and 37% (76 cases); Tauc gap 13% low and 23% (31 cases, and 1 with no value). Over amorphous materials of all sorts, they were 1% high and 2% for 50 bond lengths, and 1% high and 13% for 53 coordination numbers. No formation energy or thermal conductivity was compared.", "properties": {"density": {"bar": "met", "least_change_taken_as_resolved": "12%"}, "Young's modulus": {"bar": "missed, with an error in a change of 21% (23% among films), against a bar of 11% and 64% for predicting no change", "least_change_taken_as_resolved": "26%"}, "refractive index": {"bar": "missed, with an error in a change of 4.1% among films, against a bar of 3.5% and 19% for predicting no change", "least_change_taken_as_resolved": "7%"}, "dielectric constant κ": {"bar": "missed, with an error in a change of 37% (45% among films), against a bar of 15% and 90% for predicting no change", "least_change_taken_as_resolved": "57%"}, "Tauc gap": {"bar": "missed, with an error in a change of 23%, against a bar of 9% and 39% for predicting no change", "least_change_taken_as_resolved": "26%"}, "mean bond length": {"bar": "missed, with an error in a change of 2.7% among films, against a bar of 2% and 22% for predicting no change", "least_change_taken_as_resolved": "4%"}, "mean coordination number": {"bar": "missed, with an error in a change of 13% (15% among films), against a bar of 10% and 69% for predicting no change", "least_change_taken_as_resolved": "17%"}}}, "atoms_in_the_cell": {"Al": 19, "N": 23, "O": 36, "Si": 21}, "density_g_per_cm3": 3.054, "youngs_modulus_gpa": 175.347, "mean_coordination": 4.2, "mean_bond_length_angstrom": 1.767, "formation_energy_ev_per_atom": -2.281, "bulk_modulus_gpa": 132.866, "shear_modulus_gpa": 68.492, "failures": [], "structure_from_the_learned_potential": {"cubic_cell_side_angstrom": 10.289, "positions_angstrom": {"Al": [[4.316, 5.88, 2.397], [1.04, 7.943, 8.463], [9.997, 0.852, 4.322], [8.124, 8.515, 9.187], [6.189, 5.942, 0.043], [6.351, 4.736, 7.23], [9.047, 0.653, 0.833], [9.188, 6.38, 0.366], [6.225, 0.527, 0.062], [4.779, 10.128, 5.596], [3.277, 0.156, 9.542], [3.005, 3.358, 1.428], [5.223, 3.185, 9.432], [9.751, 6.991, 3.59], [7.403, 5.281, 2.872], [1.628, 5.985, 0.449], [2.228, 1.932, 4.341], [7.847, 3.388, 9.369], [0.436, 3.343, 9.534]], "N": [[7.026, 6.312, 6.747], [8.582, 4.901, 4.495], [3.881, 10.285, 3.875], [5.603, 8.467, 5.544], [0.415, 10.191, 0.82], [2.525, 5.162, 1.786], [5.765, 1.034, 1.844], [3.703, 4.877, 3.934], [6.335, 4.588, 9.01], [1.69, 3.773, 8.181], [2.925, 5.542, 6.334], [2.36, 6.413, 9.075], [7.342, 8.941, 7.577], [9.222, 2.39, 0.2], [5.28, 3.895, 6.032], [3.087, 0.634, 1.091], [8.399, 0.819, 2.698], [9.633, 2.461, 5.233], [2.378, 8.319, 5.2], [4.373, 7.58, 3.162], [6.165, 0.885, 6.205], [9.744, 8.795, 3.029], [1.084, 6.241, 4.115]], "O": [[8.243, 4.697, 0.396], [7.838, 9.95, 10.287], [8.767, 6.29, 2.215], [2.917, 2.743, 5.906], [5.983, 5.53, 1.813], [4.252, 2.649, 8.146], [1.022, 1.309, 3.013], [8.895, 7.428, 5.075], [6.891, 8.772, 3.181], [7.536, 7.095, 10.103], [2.177, 1.234, 8.566], [6.634, 2.092, 9.604], [3.41, 2.363, 2.955], [7.448, 3.32, 2.215], [6.383, 2.377, 4.145], [8.69, 0.99, 7.279], [0.908, 6.581, 7.023], [4.966, 10.13, 9.464], [8.498, 10.081, 5.048], [3.408, 0.001, 6.657], [9.885, 3.718, 2.575], [4.409, 3.557, 0.566], [7.458, 3.225, 6.624], [1.269, 0.586, 5.279], [1.494, 2.643, 0.714], [0.57, 7.3, 1.089], [6.64, 6.381, 4.137], [4.875, 7.5, 7.983], [1.305, 3.706, 4.16], [0.943, 9.224, 7.306], [4.616, 6.854, 0.162], [9.301, 3.372, 8.158], [2.724, 8.745, 9.284], [9.741, 7.742, 9.231], [0.243, 5.057, 10.196], [2.084, 8.744, 2.47]], "Si": [[3.172, 8.688, 3.661], [5.809, 7.835, 4.003], [1.986, 5.374, 7.752], [0.623, 8.799, 1.8], [9.85, 3.81, 4.226], [3.79, 7.458, 9.198], [8.276, 9.528, 3.448], [1.836, 6.743, 5.579], [4.152, 0.898, 2.396], [8.953, 2.514, 6.788], [7.59, 10.284, 6.566], [6.946, 1.807, 2.758], [6.198, 2.511, 5.743], [1.485, 1.093, 1.399], [8.864, 3.515, 1.375], [2.085, 5.044, 3.456], [1.985, 9.685, 6.2], [6.182, 7.802, 7.0], [2.74, 2.488, 7.7], [7.896, 6.217, 5.328], [3.774, 4.315, 5.507]]}}, "structure_relaxed_by_dft": {"cubic_cell_side_angstrom": 10.284, "positions_angstrom": {"Al": [[4.31, 5.892, 2.382], [1.032, 7.926, 8.46], [9.992, 0.871, 4.311], [8.116, 8.51, 9.185], [6.187, 5.926, 0.052], [6.359, 4.731, 7.221], [9.049, 0.653, 0.831], [9.172, 6.38, 0.361], [6.227, 0.521, 0.055], [4.771, 10.124, 5.608], [3.274, 0.149, 9.534], [3.011, 3.369, 1.436], [5.223, 3.174, 9.419], [9.744, 6.991, 3.574], [7.397, 5.276, 2.882], [1.616, 5.985, 0.448], [2.255, 1.899, 4.33], [7.844, 3.389, 9.363], [0.442, 3.333, 9.53]], "N": [[7.032, 6.314, 6.753], [8.574, 4.905, 4.49], [3.863, 0.015, 3.888], [5.587, 8.46, 5.547], [0.426, 10.186, 0.807], [2.525, 5.171, 1.784], [5.773, 1.038, 1.838], [3.706, 4.871, 3.921], [6.324, 4.587, 9.002], [1.683, 3.76, 8.163], [2.912, 5.535, 6.322], [2.357, 6.4, 9.062], [7.334, 8.938, 7.579], [9.223, 2.392, 0.202], [5.28, 3.895, 6.026], [3.096, 0.626, 1.087], [8.409, 0.831, 2.71], [9.623, 2.475, 5.229], [2.361, 8.314, 5.198], [4.37, 7.589, 3.157], [6.164, 0.886, 6.207], [9.735, 8.792, 3.014], [1.066, 6.22, 4.117]], "O": [[8.228, 4.697, 0.384], [7.838, 9.944, 0.001], [8.762, 6.28, 2.208], [2.925, 2.731, 5.896], [5.982, 5.524, 1.818], [4.251, 2.631, 8.136], [1.027, 1.305, 3.009], [8.898, 7.436, 5.064], [6.885, 8.781, 3.187], [7.515, 7.1, 10.107], [2.168, 1.226, 8.569], [6.637, 2.087, 9.597], [3.415, 2.363, 2.942], [7.464, 3.329, 2.228], [6.37, 2.376, 4.142], [8.689, 0.996, 7.284], [0.89, 6.564, 7.023], [4.964, 10.112, 9.457], [8.494, 10.084, 5.049], [3.397, 10.281, 6.665], [9.893, 3.751, 2.569], [4.4, 3.559, 0.546], [7.453, 3.225, 6.628], [1.259, 0.585, 5.278], [1.509, 2.643, 0.712], [0.571, 7.294, 1.092], [6.639, 6.386, 4.14], [4.875, 7.478, 7.99], [1.318, 3.692, 4.159], [0.938, 9.212, 7.316], [4.601, 6.831, 0.178], [9.306, 3.379, 8.156], [2.718, 8.732, 9.29], [9.726, 7.725, 9.235], [0.241, 5.047, 10.189], [2.079, 8.74, 2.475]], "Si": [[3.167, 8.69, 3.665], [5.803, 7.837, 4.003], [1.974, 5.362, 7.738], [0.624, 8.8, 1.792], [9.858, 3.828, 4.226], [3.783, 7.443, 9.201], [8.277, 9.523, 3.446], [1.82, 6.734, 5.574], [4.161, 0.899, 2.39], [8.953, 2.52, 6.787], [7.59, 10.279, 6.569], [6.948, 1.813, 2.758], [6.191, 2.509, 5.742], [1.495, 1.089, 1.393], [8.874, 3.526, 1.367], [2.086, 5.039, 3.455], [1.97, 9.678, 6.202], [6.178, 7.797, 7.0], [2.734, 2.476, 7.691], [7.901, 6.223, 5.331], [3.779, 4.315, 5.495]]}}, "run_times": ["melt and quench on the learned potential PET-MAD-S 1.6 (with VASP's single points, to correct its pressure), 6 runs (99 to 104 atoms): 6,398 to 10,932 s each on 4 vCPUs (AMD EPYC).", "r²SCAN+rVV10 relaxation in VASP, 6 runs (99 to 104 atoms): 194 to 538 s each on 16 vCPUs (AMD EPYC, Intel Xeon).", "r²SCAN response to a field in VASP, 4 runs (99 to 104 atoms): 424 to 790 s each on 16 vCPUs (Intel Xeon).", "r²SCAN+rVV10 force constants in VASP, 4 runs (99 to 104 atoms): 339 to 2,121 s each on 16 vCPUs (AMD EPYC, Intel Xeon).", "r²SCAN+rVV10 elastic constants in VASP, 6 runs (99 to 104 atoms): 579 to 1,187 s each on 16 vCPUs (AMD EPYC, Intel Xeon).", "HSE06 levels in VASP, 4 runs (99 to 104 atoms): 89 to 169 s each on 16 vCPUs (AMD EPYC, Intel Xeon).", "r²SCAN optical spectrum in VASP, 4 runs (99 to 104 atoms): 203 to 734 s each on 16 vCPUs (AMD EPYC, Intel Xeon)."]}